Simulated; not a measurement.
{"formula": "SmIr2B2", "space_group": "Fddd", "property": "phonon spectrum", "method": {"name": "harmonic phonons by finite displacements in r²SCAN", "program": "Our DFT code for the forces and phonopy 4.13 for the interpolation, with our own scripts for the force constants and sums", "known_error": "In our tests of r²SCAN, 11 of 136 crystals with a measured structure had an imaginary mode, and in 7 crystals whose lowest mode was at 20i to 73i cm⁻¹, VASP's lay within 9 cm⁻¹ of it."}, "notes": ["The electrons are smeared by 0.15 eV, which weakens any anomaly that comes from the Fermi surface.", "The zone's boundary is listed only where a wave doubles the cell.", "In a metal an imaginary mode can depend on the functional: in our test on a compound without moments, one of about 70i cm⁻¹ in r²SCAN was a real 75 in PBEsol.", "The k-points can move a metal's low modes far: in our tests a denser mesh raised one by half in one metal, and made a large imaginary one real in another.", "A negative frequency is an imaginary one.", "Wavevectors q are in the reciprocal axes of the conventional cell.", "Our tests of these vibrations against measurement had no crystal with a partly filled 4f shell in the core.", "The values leave out spin–orbit coupling.", "The remaining notes are on the crystal's structure and ground state.", "Sm is calculated as trivalent, with its 4f electrons held in the core, so their moment and levels are left out. Its PAW file is pslibrary's, regenerated with an added f projector that was set by agreement with VASP.", "The ground state's values with spin–orbit coupling are our DFT code's without it, plus the changes that VASP finds in r²SCAN, since our DFT code can't add it with our PAW files that hold 4f electrons in the core."], "caution": "Some of these results are doubtful; see the notes after them.", "values": {"has_imaginary_modes": true, "most_imaginary_frequency_cm-1": -31, "most_imaginary_at": "q = (2/3, 0, 0)", "highest_frequency_cm-1": 826, "optical_frequencies_at_gamma_cm-1": [72, 90, 94, 97, 103, 114, 118, 121, 141, 143, 167, 183, 193, 200, 221, 303, 310, 342, 387, 473, 488, 532, 533, 689, 719, 734, 826], "frequencies_at_zone_boundary_cm-1": {"q = (1, 0, 0)": [20, 20, 101, 101, 102, 102, 107, 107, 131, 131, 135, 135, 166, 166, 170, 170, 186, 186, 271, 271, 383, 383, 482, 482, 507, 507, 726, 726, 755, 755], "q = (1/2, 1/2, 1/2)": [45, 52, 56, 76, 80, 97, 98, 113, 118, 131, 132, 133, 150, 165, 165, 172, 199, 213, 292, 322, 345, 364, 481, 489, 519, 520, 700, 736, 745, 782], "q = (0, 1, 0)": [54, 54, 69, 69, 80, 80, 107, 107, 134, 134, 136, 136, 170, 170, 181, 181, 197, 197, 285, 285, 393, 393, 468, 468, 517, 517, 700, 700, 776, 776], "q = (0, 0, 1)": [55, 55, 80, 80, 86, 86, 99, 99, 120, 120, 135, 135, 147, 147, 163, 163, 210, 210, 312, 312, 347, 347, 487, 487, 521, 521, 724, 724, 767, 767]}, "dispersion_cm-1": {"(ζ, 0, 0)": {"ζ = 0": [0, 0, 0, 72, 90, 94, 97, 103, 114, 118, 121, 141, 143, 167, 183, 193, 200, 221, 303, 310, 342, 387, 473, 488, 532, 533, 689, 719, 734, 826], "ζ = 1/2*": [28, 52, 54, 75, 85, 86, 114, 115, 117, 121, 131, 134, 137, 159, 166, 178, 205, 212, 283, 338, 340, 361, 484, 485, 515, 529, 696, 737, 745, 785], "ζ = 3/4*": [-36, 47, 77, 89, 100, 103, 111, 112, 123, 130, 137, 140, 156, 156, 160, 174, 189, 205, 268, 299, 369, 376, 481, 485, 505, 520, 707, 749, 752, 753], "ζ = 1": [20, 20, 101, 101, 102, 102, 107, 107, 131, 131, 135, 135, 166, 166, 170, 170, 186, 186, 271, 271, 383, 383, 482, 482, 507, 507, 726, 726, 755, 755]}, "(0, ζ, 0)": {"ζ = 0": [0, 0, 0, 72, 90, 94, 97, 103, 114, 118, 121, 141, 143, 167, 183, 193, 200, 221, 303, 310, 342, 387, 473, 488, 532, 533, 689, 719, 734, 826], "ζ = 1/2*": [31, 40, 61, 80, 86, 95, 106, 106, 112, 121, 125, 140, 148, 165, 189, 189, 199, 211, 292, 294, 369, 394, 474, 481, 515, 529, 692, 712, 745, 811], "ζ = 1": [54, 54, 69, 69, 80, 80, 107, 107, 134, 134, 136, 136, 170, 170, 181, 181, 197, 197, 285, 285, 393, 393, 468, 468, 517, 517, 700, 700, 776, 776]}, "(0, 0, ζ)": {"ζ = 0": [0, 0, 0, 72, 90, 94, 97, 103, 114, 118, 121, 141, 143, 167, 183, 193, 200, 221, 303, 310, 342, 387, 473, 488, 532, 533, 689, 719, 734, 826], "ζ = 1/2*": [23, 50, 59, 85, 90, 93, 94, 105, 113, 115, 125, 126, 150, 153, 174, 188, 201, 217, 303, 321, 331, 375, 479, 489, 526, 527, 714, 720, 731, 810], "ζ = 1": [55, 55, 80, 80, 86, 86, 99, 99, 120, 120, 135, 135, 147, 147, 163, 163, 210, 210, 312, 312, 347, 347, 487, 487, 521, 521, 724, 724, 767, 767]}}, "density_of_states": {"bin_width_cm-1": 50, "percent_of_modes": [4, 16, 23, 13, 4, 4, 4, 5, 0, 7, 7, 0, 0, 1, 7, 4, 1], "percent_imaginary": 0.2}, "mean_frequency_cm-1": null, "zero_point_energy_meV_per_atom": null, "vibrational_entropy_J_per_K_mol_atoms": null, "isochoric_heat_capacity_J_per_K_mol_atoms": null}, "structure": {"origin_choice": 2, "cell": {"a": 5.98, "b": 9.329, "c": 10.621}, "sites": [["Sm", "8a", 0.125, 0.125, 0.125], ["Ir", "16g", 0.125, 0.125, 0.4954], ["B", "16f", 0.125, 0.445, 0.125]], "relaxed_in": "r²SCAN", "starting_structure": "a calculated one from the Materials Project"}, "ground_state": {"method": "r²SCAN", "program": "our DFT code", "energy_above_hull_meV_per_atom": 0, "magnetic_order_without_4f_moments": "none"}, "notes_on_the_results": {"notes": ["The force constants are from frozen waves at 5 distinct wavevectors, on a superlattice that is at least 11 Å across. The softest waves were calculated again with more k-points. One more wave was calculated, where the interpolation was imaginary.", "There are imaginary modes at 1 of the 6 wavevectors that were calculated. The lowest calculated mode is 31i cm⁻¹ at q = (2/3, 0, 0). It has 64% of its kinetic energy on Sm and 29% on Ir. Sm moves furthest. So the crystal, as calculated, would distort at 0 K, unless zero-point motion prevents it. Heat can make such a structure stable, which harmonic phonons can't show.", "The sums over the modes don't count as values, since they need every mode to be real. With every imaginary mode, which is 0.2% of all, taken as a real one of the same size, the sums over the zone give a mean frequency of 283 cm⁻¹, a zero-point energy of 52.7 meV per atom, and at 298 K an entropy of 28.2 and a heat capacity of 20.5 J/(K·mol of atoms). The lowest gap in the spectrum runs from 221 to 266 cm⁻¹.", "The dispersion's lines are in the reciprocal axes of the conventional cell, and run from Γ up to the wave that doubles the primitive cell. A point with * is interpolated, which is least sure for the lowest branches, and can make a real mode imaginary. A mode with * that lies below the lowest calculated one may be the interpolation's own error. Here the interpolation may well make the lowest modes too soft."]}, "run_times": {"this_property": ["Our DFT code, r²SCAN single point, 54 runs: from 9 s (10 atoms, 768 k-points) to 5.4 min (30 atoms, 243 k-points) on 16 vCPUs, summing to 1.9 h.", "Our DFT code, r²SCAN single point (10 atoms, 9×9×9 k-mesh): 52 s on 4 vCPUs (Intel Xeon).", "phonopy, phonon spectrum and thermal properties from given force constants (10 atoms): 2 s on 4 vCPUs (AMD EPYC).", "phonopy, phonon density of states from given force constants (10 atoms): 3 s on 4 vCPUs (AMD EPYC).", "phonopy, phonon dispersion from given force constants (10 atoms): 2 s on 4 vCPUs (AMD EPYC).", "Together these used 31 vCPU-hours."]}}